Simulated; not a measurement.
{"formula": "Y3Ag3SbS8", "space_group": "R-3m", "property": "orbital make-up of the electronic states", "method": {"name": "r²SCAN, with Löwdin's projections of the states", "program": "our DFT code", "known_error": "In our tests on 61 crystals, our DFT code and VASP agreed within 0.05 eV on a centre and 1 point on a share nine times in ten, but another choice of orbitals often changes a share by 10 to 60% of itself, and typically moves a centre by 0.1 eV, or by 0.3 for an early metal's d and 0.7 for a metal's p."}, "notes": ["Our DFT code projects the states on free atoms' orbitals, made orthogonal by Löwdin's method, and our own script averages over energy, so counts and shares are approximate.", "A shell's centre is the mean energy of the middle 80% of its filled states, over all its element's atoms, and its marks are the means around their 10% and 90% points. Its count includes its share of the bonds, so a formally empty shell has one too.", "Energies are from the Fermi level, and states are counted down to −12 eV, or −17 for Y 4d, Sb 5s, Sb 5p and S 3p. A shell may have gaps between its marks, so its centre is a mean and needn't be a level. Weight in a distant band can pull a mark far out, and the centre too.", "Densities of states are of both spins, and are converged to about 5%, except beside narrow peaks and in dips. Those at the Fermi level are averaged over about 0.1 eV, so beside a steep edge they take in its tail.", "The rest of the states lies in shells that aren't named, such as most elements' outer s, or in no orbital, as between the atoms. Most metals' empty p shells aren't projected on, so their neighbours' counts and shares take in part of that weight.", "The d shell of Y is wide enough to take in part of the neighbours' states, so its weight in the filled states and at the Fermi level can be too high.", "These states are calculated without spin–orbit coupling, which would split Sb 5p."], "values": {"filled_shells": {"Ag 4d": {"electrons_per_atom": 9.9, "centre_eV": -3.17, "lower_mark_eV": -4.3, "upper_mark_eV": -1.4}, "Y 4d": {"electrons_per_atom": 1.7, "centre_eV": null, "lower_mark_eV": null, "upper_mark_eV": -1.1}, "Sb 5s": {"electrons_per_atom": 1.7, "centre_eV": -9.23, "lower_mark_eV": -14.1, "upper_mark_eV": -1.3}, "Sb 5p": {"electrons_per_atom": 2.3, "centre_eV": null, "lower_mark_eV": null, "upper_mark_eV": -3.0}, "S 3p": {"electrons_per_atom": 4.8, "centre_eV": -3.0, "lower_mark_eV": -4.9, "upper_mark_eV": -1.0}}, "states_at_the_fermi_level_per_eV_per_atom": 0.16, "mean_states_per_eV_per_atom_in_ranges_from_the_fermi_level": {"−1.5 to 0 eV": 0.55, "−0.3 to 0 eV": 0.12, "0 to 0.3 eV": 0.22, "0 to 1.5 eV": 0.044}, "shares_at_the_fermi_level_percent": {"S 3p": 55, "Sb 5s": 22, "Y 4d": 16, "Ag 4d": 4, "Sb 5p": 1, "the rest": 3}, "states_at_the_fermi_level_per_eV_per_atom_of_its_element": {"Ag 4d": 0.031, "Y 4d": 0.13, "Sb 5s": 0.54, "Sb 5p": 0.019, "S 3p": 0.17}}, "structure": {"cell": {"a": 7.927, "c": 18.736}, "sites": [["Ag", "9d", 0.5, 0, 0.5], ["Y", "9e", 0.5, 0, 0], ["Sb", "3a", 0, 0, 0], ["S", "6c", 0, 0, 0.2542], ["S", "18h", 0.1596, 0.8404, 0.0782]], "relaxed_in": "r²SCAN", "starting_structure": "a calculated one from the Alexandria database"}, "ground_state": {"method": "r²SCAN", "program": "our DFT code", "energy_above_hull_meV_per_atom": 56, "magnetic_order": "none"}, "notes_on_the_results": {"notes": ["Part of Y 4d lies far down, among the s bands, which pull its lower mark down to −12.7 eV, and can pull its centre too, which comes out at −4.21 eV, so neither is given as a value.", "Part of Sb 5p lies far down, among the s bands, which pull its lower mark down to −13.0 eV, and can pull its centre too, which comes out at −6.06 eV, so neither is given as a value.", "Within 1.5 eV of the Fermi level the density of states, per eV and atom and averaged over about 0.1 eV, is highest (1.21) at −1.00 eV. It stays above half of that from −1.38 to −0.73 eV. Within 1.5 eV of the Fermi level it is lowest (0.000) at +1.15 eV.", "The remaining notes are on the crystal's structure and ground state.", "The ground state's Fermi level lies about 0.3 eV below a gap of about 1.8 eV, with 1 hole between them for every 15 atoms."]}, "run_times": {"this_property": ["Our DFT code, r²SCAN single point with density of states (15 atoms, 6×6×6 k-mesh, 10×10×10 k-mesh for the density of states): 31 s on 16 vCPUs (AMD EPYC)."]}}